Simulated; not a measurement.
{"formula": "V4Mn5Fe", "space_group": "P4/mmm", "property": "orbital make-up of the electronic states", "method": {"name": "r²SCAN, with Löwdin's projections of the states", "program": "our DFT code", "known_error": "In our tests on 61 crystals, our DFT code and VASP agreed within 0.05 eV on a centre and 1 point on a share nine times in ten, but another choice of orbitals often changes a share by 10 to 60% of itself, and typically moves a centre by 0.1 eV, or by 0.3 for an early metal's d and 0.7 for a metal's p."}, "notes": ["Our DFT code projects the states on free atoms' orbitals, made orthogonal by Löwdin's method, and our own script averages over energy, so counts and shares are approximate.", "A shell's centre is the mean energy of the middle 80% of its filled states, over all its element's atoms, and its marks are the means around their 10% and 90% points. Its count includes its share of the bonds, so a formally empty shell has one too.", "Energies are from the Fermi level, and states are counted down to −12 eV, or −17 for V 3d. A shell may have gaps between its marks, so its centre is a mean and needn't be a level. Weight in a distant band can pull a mark far out, and the centre too.", "Densities of states are of both spins, and are converged to about 5%, except beside narrow peaks and in dips. Those at the Fermi level are averaged over about 0.1 eV, so beside a steep edge they take in its tail.", "The rest of the states lies in shells that aren't named, such as most elements' outer s, or in no orbital, as between the atoms. Most metals' empty p shells aren't projected on, so their neighbours' counts and shares take in part of that weight.", "The remaining notes are on the crystal's structure and ground state.", "r²SCAN puts the magnetic metals Cr, Fe and Co too low in energy beside many of their compounds, so one that has been made can seem unstable, most of all where that element is among its competing phases.", "r²SCAN can give a metal moments that are too large, or that the real one lacks, and can choose the wrong order.", "r²SCAN's large moments on V made several metals' volumes over 5% too large in our tests."], "structure": {"cell": {"a": 2.983, "c": 14.707}, "sites": [["V", "2g", 0, 0, 0.1011], ["V", "2g", 0, 0, 0.3036], ["Mn", "1c", 0.5, 0.5, 0], ["Mn", "2h", 0.5, 0.5, 0.2009], ["Mn", "2h", 0.5, 0.5, 0.3988], ["Fe", "1b", 0, 0, 0.5]], "relaxed_in": "r²SCAN", "starting_structure": "a calculated one from the Alexandria database"}, "values": {"filled_shells": {"V 3d": {"electrons_per_atom": 3.9, "centre_eV": -1.91, "lower_mark_eV": -3.6, "upper_mark_eV": -0.6}, "Mn 3d": {"electrons_per_atom": 5.8, "centre_eV": -2.29, "lower_mark_eV": -3.7, "upper_mark_eV": -0.9}, "Fe 3d": {"electrons_per_atom": 6.7, "centre_eV": -2.6, "lower_mark_eV": -4.3, "upper_mark_eV": -0.6}}, "states_at_the_fermi_level_per_eV_per_atom": 0.64, "mean_states_per_eV_per_atom_in_ranges_from_the_fermi_level": {"−1.5 to 0 eV": 1.19, "−0.3 to 0 eV": 0.64, "0 to 0.3 eV": 0.52, "0 to 1.5 eV": 0.66}, "shares_at_the_fermi_level_percent": {"V 3d": 35, "Mn 3d": 30, "Fe 3d": 18, "the rest": 17}, "states_at_the_fermi_level_per_eV_per_atom_of_its_element": {"V 3d": 0.56, "Mn 3d": 0.38, "Fe 3d": 1.13}}, "ground_state": {"method": "r²SCAN", "program": "our DFT code", "energy_above_hull_meV_per_atom": 48, "magnetic_order": "ferrimagnetic"}, "notes_on_the_results": {"notes": ["Within 1.5 eV of the Fermi level the density of states, per eV and atom and averaged over about 0.1 eV, is highest (1.60) at −0.90 eV. Within 1.5 eV of the Fermi level it is lowest (0.47) at +0.55 eV."]}, "run_times": {"this_property": ["Our DFT code, r²SCAN single point with density of states (10 atoms, 432 k-points, 2,420-point k-mesh for the density of states, spin-polarised): 46 s on 16 vCPUs (AMD EPYC)."]}}